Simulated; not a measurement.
{"formula": "YNiGe3", "space_group": "Cmmm", "property": "relaxed structure and ground state", "method": {"name": "r²SCAN+rVV10", "program": "dft", "in_general": "The crystal is relaxed with density functional theory in a plane-wave PAW code, using r²SCAN+rVV10, with spin. That is r²SCAN, a meta-GGA functional, with the nonlocal rVV10 term for dispersion forces. DFT starts from a learned potential's guess (PET-MAD or PET-OMat) where that lies near the starting structure, and from the starting structure too where the guess goes far. A few collinear magnetic orders are tried wherever a moment survives, and the relaxation keeps the starting symmetry unless such an order lowers it. All this is at 0 K, for perfectly ordered crystals, without zero-point energy, spin–orbit coupling or a Hubbard U."}, "values": {"volume_Å3_per_atom": 17.68, "density_g_per_cm3": 6.87, "formation_energy_eV_per_atom": -0.633, "cohesive_energy_eV_per_atom": 4.92, "band_gap_eV": 0.0, "magnetic_order": "none"}, "structure": {"cell": {"a": 4.058, "b": 21.435, "c": 4.064}, "sites": [["Y", "4i", 0, 0.1685, 0], ["Ni", "4j", 0, 0.3899, 0.5], ["Ge", "4i", 0, 0.4429, 0], ["Ge", "4j", 0, 0.0573, 0.5], ["Ge", "4j", 0, 0.2837, 0.5]], "relaxed_in": "r²SCAN+rVV10", "starting_structure": "a calculated one from the Materials Project", "before_relaxation": {"space_group": "Cmmm", "cell": {"a": 4.066, "b": 21.508, "c": 4.088}, "sites": [["Y", "4i", 0, 0.1687, 0], ["Ni", "4j", 0, 0.39, 0.5], ["Ge", "4i", 0, 0.4427, 0], ["Ge", "4j", 0, 0.0573, 0.5], ["Ge", "4j", 0, 0.2839, 0.5]]}}, "notes_on_the_results": {"notes": ["Relaxed YNiGe₃: space group Cmmm, 10 atoms in the primitive cell, 17.68 Å³ per atom, 6.87 g/cm³", "Neighbours: Y has 10 Ge (4 at 3.05, 4 at 3.13 and 2 at 3.20 Å) and 4 Ni at 3.13 Å. Ni has 5 Ge (1 at 2.28, 2 at 2.32 and 2 at 2.33 Å) and 4 Y at 3.13 Å. Ge1 has 2 Ni at 2.33 Å, 1 Ge at 2.45 Å and 2 Y at 3.13 Å [4 more Ge at 2.87 Å]. Ge2 has 2 Ni at 2.32 Å, 1 Ge at 2.46 Å and 2 Y at 3.13 Å [4 more Ge at 2.87 Å]. Ge3 has 1 Ni at 2.28 Å, 2 Ge at 2.49 Å and 6 Y (4 at 3.05 and 2 at 3.20 Å).", "Formation energy: −0.633 eV per atom, from hcp Y (space group P6_3/mmc, ferromagnetic in r²SCAN+rVV10, unlike the real metal; the moments lower it by about 40 meV per atom), ferromagnetic fcc Ni (space group Fm-3m) and Ge (space group Fd-3m).", "Magnetism: no moments. No lower state came from starting with parallel or opposed spins.", "Band gap (r²SCAN+rVV10): none, so it is a metal. The density of states at the Fermi level, averaged over about 0.1 eV, is 0.25 per eV per atom."]}, "run_times": {"this_calculation": ["r²SCAN+rVV10 single point, 5 runs (10 atoms): from 11 s (288 k-points, light settings) to 15 s (60 k-points, spin-polarised) on 4 vCPUs (AMD EPYC), summing to 60 s.", "r²SCAN+rVV10 single point, 9 runs: from 9 s (10 atoms, 560 k-points) to 40 s (20 atoms, 144 k-points, spin-polarised, light settings) on 16 vCPUs, summing to 2.9 min.", "r²SCAN+rVV10 relaxation (10 atoms, 243 k-points, 6 steps): 12 s on 16 vCPUs (Intel Xeon).", "r²SCAN+rVV10 single point with band energies (10 atoms, 240 k-points, bands at 254 k-points): 15 s on 16 vCPUs (Intel Xeon).", "Together these used 57 vCPU-minutes."]}}